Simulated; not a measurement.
{"reaction": "GeMe3(NC4H8) → GeMe3 + NC4H8", "what": "Loss of NC4H8 from trimethyl(pyrrolidino)germane as a radical, in the gas", "ligands": {"Me": "methyl", "NC4H8": "pyrrolidino"}, "about": "Each species is calculated as one uncharged molecule in vacuum, in its lowest form found, whatever its form in a real solid, liquid or vapour. Molecules are chosen to fill series, and some have never been made.", "series": ["Loss of NC4H8 from MMe3(NC4H8) as a radical, in the gas", "Loss of X from GeMe3X as a radical, in the gas"], "method": {"program": "The DFT code, in Gaussian basis sets, with all electrons and scalar relativity (X2C).", "structures": "Shapes, conformers and spins were searched with the learned potential OrbMol-v2. The lowest few of each spin were then relaxed in PBE0-D3(BJ), which also gave the harmonic vibrations. That used x2c-TZVPPall on C and H, and the energies' basis on other atoms.", "energies": "Single points on those structures, each with a search for lower electronic states, in x2c-TZVPPall (quadruple zeta from K on) with added diffuse functions, and with no counterpoise correction. Open shells are unrestricted, and so is a singlet where that lowers it. Each species has the spin that is lowest in ωB97M-V, which is the main method. ωB97M(2) is a double hybrid.", "CCSD(T)": "On restricted Hartree–Fock orbitals, in x2c-TZVPPall, plus MP2's change on going to x2c-QZVPPall with added diffuse functions. Hf to Hg instead have cc-pwCVTZ-PP and cc-pwCVQZ-PP, with core potentials. The valence is correlated, with any shells just under it, and the rest is frozen. It isn't extrapolated to a complete basis.", "thermal_terms": "An ideal gas at 1 bar, of rigid rotors with PBE0-D3(BJ)'s unscaled harmonic vibrations. The entropy of modes under about 100 cm⁻¹ is damped by Grimme's formula. Only one conformer counts, so entropies and free energies of floppy molecules are rough. All the methods share these terms, and the spin–orbit shift.", "charges_and_bond_orders": "Intrinsic charges and spin populations come from the DFT code's own form of intrinsic atomic orbitals, and bond orders are Wiberg–Mayer indices in similar orbitals.", "spin_orbit_coupling": "Only degenerate radicals' first-order lowering is counted, from their PBE0 orbitals, or for a free atom from the DFT code's built-in PBE atom."}, "check_against_measurements": "This reaction counts as unchecked, as the check had too few cases like it. On 36 measured main-group bond enthalpies (nearly all to H, halogens or alkyls, and none of them to Ga or In), ωB97M-V is off by a mean of 10 kJ/mol (3.1%), and passes the marks that were set beforehand.", "check_of_the_search": "Of 139 random reactions that were searched again, with 2.5 times the effort and other random starts, 0 of 263 species and 2 of 32 saddles came out over 4 kJ/mol lower. The largest fall in a barrier was 41 kJ/mol (13%). The reaction enthalpies moved by a mean of 0.1 kJ/mol (0.04%). That leaves out 1 whose repeat hadn't ended.", "products_less_reactants": {"enthalpy_at_298_K_kJ_per_mol": {"ωB97M-V": 310.6, "PBE0-D3(BJ)": 295.6, "r²SCAN-D4": 281.4, "ωB97M(2)": 322.4, "CCSD(T)": 322.3}, "agreement": "The 5 values agree on its sign. They span 41 kJ/mol, or 13% of ωB97M-V's.", "its_parts_kJ_per_mol": {"ωB97M-V electronic energy": 323.4, "spin–orbit shift": 0.0, "PBE0-D3(BJ) zero-point energy": -13.3, "heating to 298 K": 0.6}, "PBE0-D3(BJ)_entropy_at_298_K_J_per_mol_K": 184, "ωB97M-V_Gibbs_energy_at_1_bar_kJ_per_mol": {"298 K": 256, "500 K": 216, "700 K": 177}, "D3(BJ)_dispersion's_part_of_PBE0's_value_kJ_per_mol": 17.1}, "the_broken_bond_in_PBE0-D3(BJ)": {"ligand": "NC4H8", "distances_Å": {"Ge–N": 1.848}, "bond_order": 0.83, "relaxed_force_constant_N_per_m": 309, "ligand's_intrinsic_charge_e": -0.35, "ligand's_Bader_charge_e": -0.56, "electronic_energy_to_part_the_unrelaxed_fragments_kJ_per_mol": 327, "their_relaxation_afterwards_kJ_per_mol": {"the rest": -1, "the ligand": -19}}, "ceilings_on_the_rate": {"method": "A rough ceiling, as no path was searched: the equilibrium constant, times the rate at which the two products would rejoin if every collision of hard spheres 5 Å across did so, and at most kT/h. A barrier to rejoining, a change of spin or the need to line up makes the real rate lower, perhaps by powers of ten. It's the forward rate alone, in the high-pressure limit, so a small molecule at a reactor's pressure can be far slower, and a surface far faster. The rates aren't checked against measurements, and an error of 10 kJ/mol changes one 8-fold at 300 °C. The methods share their entropies, whose error can be tenfold too, and isn't in the spread.", "200 °C": {"log10_of_the_rate_per_s": {"ωB97M-V": -14.7, "PBE0-D3(BJ)": -13.0, "r²SCAN-D4": -11.5, "ωB97M(2)": -16.0, "CCSD(T)": -16.0}, "spread_across_methods_in_powers_of_ten": 4.5, "in_ωB97M-V": {"set_by": "the products' parting", "ΔH_kJ_per_mol": 309, "log10_of_the_prefactor_of_exp(−ΔH/RT)_per_s": 19.4}}, "300 °C": {"log10_of_the_rate_per_s": {"ωB97M-V": -8.7, "PBE0-D3(BJ)": -7.3, "r²SCAN-D4": -6.0, "ωB97M(2)": -9.7, "CCSD(T)": -9.7}, "spread_across_methods_in_powers_of_ten": 3.7, "in_ωB97M-V": {"set_by": "the products' parting", "ΔH_kJ_per_mol": 308, "log10_of_the_prefactor_of_exp(−ΔH/RT)_per_s": 19.4}}, "400 °C": {"log10_of_the_rate_per_s": {"ωB97M-V": -4.4, "PBE0-D3(BJ)": -3.3, "r²SCAN-D4": -2.2, "ωB97M(2)": -5.4, "CCSD(T)": -5.3}, "spread_across_methods_in_powers_of_ten": 3.2, "in_ωB97M-V": {"set_by": "the products' parting", "ΔH_kJ_per_mol": 307, "log10_of_the_prefactor_of_exp(−ΔH/RT)_per_s": 19.4}}}, "species": [{"species": "GeMe3(NC4H8)", "name": "trimethyl(pyrrolidino)germane", "formula": "C7H17GeN", "spin": "singlet", "starts_relaxed": {"by the learned potential": 24, "by DFT, until clearly higher": 2}, "in_PBE0-D3(BJ)": {"bonds_to_the_centre": [{"ligand": "Me", "count": 2, "distances_Å": {"Ge–C": 1.944}, "bond_order": 0.91, "relaxed_force_constant_N_per_m": 263, "ligand's_intrinsic_charge_e": -0.25}, {"ligand": "Me", "count": 1, "distances_Å": {"Ge–C": 1.956}, "bond_order": 0.87, "relaxed_force_constant_N_per_m": 248, "ligand's_intrinsic_charge_e": -0.27}, {"ligand": "NC4H8", "count": 1, "distances_Å": {"Ge–N": 1.848}, "bond_order": 0.83, "relaxed_force_constant_N_per_m": 309, "ligand's_intrinsic_charge_e": -0.35}], "angles_degrees": {"C–Ge–C": [110, 112], "C–Ge–N": [107, 111]}, "centre's_charge_e": {"intrinsic": 1.11, "Bader": 1.75}, "dipole_moment_D": 0.53, "highest_filled_level_eV": -5.91, "orbital_gap_eV": 5.63, "zero_point_energy_kJ_per_mol": 601.1, "entropy_at_298_K_J_per_mol_K": 470, "strongest_harmonic_infrared_bands_[cm⁻¹,km/mol]": [[832, 115], [1027, 79], [2916, 165], [3083, 112], [3132, 49]], "atoms_Å": "Ge 0.000 0.000 0.000; C 0.264 -1.776 0.746; H 1.132 -1.780 1.406; H -0.614 -2.077 1.320; H 0.422 -2.509 -0.046; C -0.351 1.319 1.385; H 0.510 1.402 2.048; H -0.552 2.297 0.946; H -1.220 1.024 1.975; C -1.460 -0.022 -1.301; H -2.392 -0.318 -0.817; H -1.600 0.966 -1.740; H -1.250 -0.731 -2.102; C 3.432 0.357 -2.257; C 3.146 1.835 -1.927; C 1.730 1.822 -1.343; N 1.594 0.484 -0.801; C 2.165 -0.383 -1.813; H 3.640 0.197 -3.316; H 4.295 -0.002 -1.696; H 3.854 2.204 -1.185; H 3.217 2.482 -2.801; H 1.584 2.577 -0.568; H 1.000 2.027 -2.147; H 1.494 -0.513 -2.682; H 2.373 -1.375 -1.409"}}, {"species": "GeMe3", "name": "trimethylgermanium", "formula": "C3H9Ge", "spin": "doublet", "⟨S²⟩_in_ωB97M-V": 0.751, "starts_relaxed": {"by the learned potential": 16, "by DFT, until clearly higher": 1}, "in_PBE0-D3(BJ)": {"bonds_to_the_centre": [{"ligand": "Me", "count": 3, "distances_Å": {"Ge–C": 1.962}, "bond_order": 0.94, "relaxed_force_constant_N_per_m": 238, "ligand's_intrinsic_charge_e": -0.24}], "angles_degrees": {"C–Ge–C": [110]}, "centre's_charge_e": {"intrinsic": 0.71, "Bader": 1.12}, "centre's_intrinsic_spin_population": 0.85, "dipole_moment_D": 0.63, "highest_filled_level_eV": -5.24, "orbital_gap_eV": 3.33, "zero_point_energy_kJ_per_mol": 285.1, "entropy_at_298_K_J_per_mol_K": 354, "strongest_harmonic_infrared_bands_[cm⁻¹,km/mol]": [[592, 64], [840, 120], [3043, 33], [3132, 24], [3158, 20]], "atoms_Å": "Ge 0.000 0.000 0.000; C 1.305 0.403 -1.408; H 0.815 0.469 -2.379; H 1.784 1.363 -1.193; H 2.074 -0.368 -1.454; C -1.364 1.409 0.058; H -0.885 2.368 0.274; H -2.096 1.201 0.838; H -1.881 1.484 -0.898; C 0.912 -0.106 1.733; H 1.391 0.853 1.950; H 1.676 -0.882 1.718; H 0.201 -0.328 2.529"}}, {"species": "NC4H8", "name": "the neutral radical of the pyrrolidino ligand", "formula": "C4H8N", "smiles": "C1CC[N]C1", "spin": "doublet", "⟨S²⟩_in_ωB97M-V": 0.754}], "run_times": ["search over shapes, conformers and spins, with the learned potential OrbMol-v2, 3 runs (13 to 26 atoms): 18 to 158 s each on 4 vCPUs (AMD EPYC).", "PBE0-D3(BJ) relaxations and vibrations, in the DFT code (26 atoms): 257 s on 8 vCPUs (AMD EPYC).", "single points in four functionals, with PBE0's charges and bond orders, in the DFT code (26 atoms): 250 s on 8 vCPUs (AMD EPYC).", "PBE0-D3(BJ) relaxations and vibrations, in the DFT code, 2 runs (13 atoms): 39 to 67 s each on 4 vCPUs (AMD EPYC).", "single points in four functionals, with PBE0's charges and bond orders, in the DFT code, 2 runs (13 atoms): 62 to 63 s each on 4 vCPUs (AMD EPYC).", "CCSD(T) in a triple-zeta basis, and MP2 in a quadruple-zeta one, in the DFT code (26 atoms): 28 s on one H200.", "CCSD(T) in a triple-zeta basis, and MP2 in a quadruple-zeta one, in the DFT code, 2 runs (13 atoms): 80 to 96 s each on 16 vCPUs (AMD EPYC).", "PBE0-D3(BJ) single points of the two unrelaxed fragments, in the DFT code (13 atoms): 10 s on 8 vCPUs (AMD EPYC)."]}